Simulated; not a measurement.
{"formula": "RbCdBe2F8", "space_group": "C2/m", "property": "band gap", "method": {"name": "HSE06, without phonons or spin–orbit coupling", "program": "dft", "known_error": "We have no test on such magnets, and in our tests on 44 magnetic insulators of 3d metals HSE06 missed the measured gap by 0.7 eV on average."}, "notes": ["Coordinates of k are in the reciprocal axes of the conventional cell.", "The remaining notes are on the crystal's structure and ground state.", "r²SCAN can choose the wrong magnetic order, or give one to a crystal that really has none."], "caution": "The crystal's structure or ground state is in some doubt; see the notes after the results.", "structure": {"cell": {"a": 8.569, "b": 5.815, "c": 7.751, "beta": 126.47}, "sites": [["Rb", "2a", 0, 0, 0], ["Cd", "2c", 0, 0, 0.5], ["Be", "4i", 0.4607, 0, 0.6949], ["F", "4i", 0.2567, 0, 0.4824], ["F", "4i", 0.3885, 0, 0.8476], ["F", "8j", 0.0781, 0.2827, 0.7369]], "relaxed_in": "r²SCAN", "starting_structure": "a calculated one from the Alexandria database"}, "values": {"band_gap_eV": 2.85, "gap_type": "direct", "valence_top_at": "zone-boundary point k = (1, 0, −1)", "conduction_bottom_at": "zone-boundary point k = (1, 0, −1)", "least_direct_gap_eV": 2.85, "sizes_of_the_largest_moments_within_atomic_spheres_μB": {"F": 0.42}}, "ground_state": {"method": "r²SCAN", "program": "dft", "energy_above_hull_meV_per_atom": 44, "band_gap_eV": 1.26, "magnetic_order": "ferromagnetic", "kind_of_order_is_decided_in_this_method": false}, "notes_on_the_results": {"notes": ["Both edges belong to the minority spin.", "The valence bands are as high at the zone-boundary point k = (0, 0, 0.5), to within 0.01 eV.", "The remaining notes are on the crystal's structure and ground state.", "The magnetic order is undecided, since the lowest states are too close to rank with confidence."]}, "run_times": {"this_property": ["HSE06 single point with band energies (12 atoms, 48 k-points, bands at 4 k-points, spin-polarised): 35 s on 16 vCPUs (Intel Xeon)."]}}